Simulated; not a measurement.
{"formula": "PdPt2Au9", "space_group": "P4/mmm", "property": "plasma frequency and Fermi velocity", "method": {"name": "r²SCAN", "program": "The DFT code and BoltzTraP2 26.3.1", "known_error": "In our tests on 28 metals, its plasma frequencies missed the measured ones by 13% in the median and were mostly too high, most of all in the magnets Fe and FeSn, at 1.7 and 2.6 times the measured."}, "notes": ["BoltzTraP2 interpolated the bands from 676 irreducible k-points. The sums over the Fermi surface are at 300 K, without spin–orbit coupling. The plasma frequency is Drude's, unscreened. All electrons are taken to have one mean free path λ, which isn't calculated. Correlations that make electrons heavier are left out."], "values": {"plasma_frequency_eV": 6.75, "rms_fermi_velocity_1e5_m_per_s": 9.2, "resistivity_times_mean_free_path_1e-16_ohm_m2": 10.5, "lowest_plasma_frequency_eV": 6.66, "highest_plasma_frequency_eV": 6.94, "resistivity_times_mean_free_path_along_best_axis_1e-16_ohm_m2": 10.0, "resistivity_times_mean_free_path_along_worst_axis_1e-16_ohm_m2": 10.8}, "structure": {"cell": {"a": 4.072, "c": 12.227}, "sites": [["Pd", "1a", 0, 0, 0], ["Pt", "2g", 0, 0, 0.3336], ["Au", "1c", 0.5, 0.5, 0], ["Au", "2e", 0, 0.5, 0.5], ["Au", "2h", 0.5, 0.5, 0.3326], ["Au", "4i", 0, 0.5, 0.166]], "relaxed_in": "r²SCAN", "starting_structure": "a calculated one from the Alexandria database"}, "ground_state": {"method": "r²SCAN", "program": "dft", "energy_above_hull_meV_per_atom": 24, "magnetic_order": "none"}, "notes_on_the_results": {"notes": ["The plasma frequency is 6.66 eV in the ab plane and 6.94 along c, with a root mean square of 6.75. On their own k-mesh, these sums have 0.35 states per eV and atom at the Fermi level.", "The resistivity times λ is 10.8 × 10⁻¹⁶ Ω m² in the ab plane and 10.0 along c, with a harmonic mean of 10.5."]}, "run_times": {"this_property": ["r²SCAN single point with band energies (12 atoms, 256 k-points, bands at 50 k-points): 58 s on 4 vCPUs (Intel Xeon).", "r²SCAN single point with band energies, 6 runs (12 atoms, 256 k-points): from 14 s (bands at 270 k-points) to 46 s (bands at 320 k-points) on 16 vCPUs, summing to 3.4 min.", "BoltzTraP2, band interpolation and Boltzmann transport, 4 runs (12 atoms, 8 bands): from 17 s (50 irreducible k-points) to 25 s (676 irreducible k-points) on 4 vCPUs (AMD EPYC), summing to 85 s.", "Together these used 64 vCPU-minutes."]}}